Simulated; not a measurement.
{"formula": "CrFe2Ir", "space_group": "I4/mmm", "property": "plasma frequency and Fermi velocity", "method": {"name": "r²SCAN", "program": "The DFT code and BoltzTraP2 26.3.1", "known_error": "In our tests on 28 metals, its plasma frequencies missed the measured ones by 13% in the median and were mostly too high, most of all in the magnets Fe and FeSn, at 1.7 and 2.6 times the measured."}, "notes": ["BoltzTraP2 interpolated the bands from 330 irreducible k-points. The sums over the Fermi surface are at 300 K, without spin–orbit coupling. The plasma frequency is Drude's, unscreened. All electrons are taken to have one mean free path λ, which isn't calculated. Correlations that make electrons heavier are left out.", "These are the figures of the magnetic order that is given, and can change much with that order.", "The remaining notes are on the crystal's structure and ground state.", "r²SCAN puts the magnetic metals Cr, Fe and Co too low in energy beside many of their compounds, so one that has been made can seem unstable, most of all where that element is among its competing phases.", "r²SCAN can give a metal moments that are too large, or that the real one lacks, and can choose the wrong order."], "values": {"plasma_frequency_eV": 5.01, "rms_fermi_velocity_1e5_m_per_s": 4.01, "resistivity_times_mean_free_path_1e-16_ohm_m2": 8.63, "lowest_plasma_frequency_eV": 4.94, "highest_plasma_frequency_eV": 5.15, "resistivity_times_mean_free_path_along_best_axis_1e-16_ohm_m2": 8.25, "resistivity_times_mean_free_path_along_worst_axis_1e-16_ohm_m2": 9.51, "spin_polarisation_of_current_percent": -29}, "structure": {"cell": {"a": 3.732, "c": 7.475}, "sites": [["Cr", "2a", 0, 0, 0], ["Fe", "4d", 0, 0.5, 0.25], ["Ir", "2b", 0, 0, 0.5]], "relaxed_in": "r²SCAN", "starting_structure": "a calculated one from the Alexandria database"}, "ground_state": {"method": "r²SCAN", "program": "dft", "energy_above_hull_meV_per_atom": 71, "magnetic_order": "ferrimagnetic"}, "notes_on_the_results": {"notes": ["The plasma frequency is 4.94 eV in the ab plane and 5.15 along c, with a root mean square of 5.01.", "The resistivity times λ is 8.25 × 10⁻¹⁶ Ω m² in the ab plane and 9.51 along c, with a harmonic mean of 8.63.", "The mean plasma frequency is 2.99 eV for the majority spin and 4.02 eV for the minority spin, which add in squares. In these sums the two spins have 0.16 and 0.62 states per eV and atom, with root-mean-square velocities of 5.28 and 3.60 × 10⁵ m/s. With one relaxation time, the current's spin polarisation is 29%, in favour of the minority spin."]}, "run_times": {"this_property": ["r²SCAN single point with band energies, 3 runs (4 atoms, 3,888 k-points, spin-polarised): from 8 s (bands at 330 k-points) to 10 s (bands at 153 k-points) on 16 vCPUs (AMD EPYC), summing to 27 s.", "BoltzTraP2, band interpolation and Boltzmann transport, 2 runs (4 atoms, 10 bands): 16 s (330 irreducible k-points) and 17 s (153 irreducible k-points) on 4 vCPUs (AMD EPYC).", "Together these used 9.4 vCPU-minutes."]}}